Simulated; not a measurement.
{"formula": "Zn2In2O5", "space_group": "R3m", "property": "relaxed structure and formation energy", "method": {"name": "r²SCAN", "program": "dft", "known_error": "On oxides and halides in our tests, it missed measured formation enthalpies by 0.07 eV per atom and volumes by 1% on average. Its competing phases and elements may have used any of our builds. Put on one zero, their energies agreed within 0.13 meV per atom in nine of ten, but about one magnetic run in fifty ended in another state."}, "notes": ["A learned potential took the relaxation's first steps, and DFT finished it. No distortion of lower symmetry was looked for, except any that an order of spins or orbitals brings, so the crystal may be unstable against one.", "The hull is built from a list of measured and predicted phases of these elements, in the same method. Most of those were relaxed by a learned potential and then loosely by DFT, which in a few left the potential's cell as it was.", "A label such as Zn1 counts that element's sites, in the structure's order.", "The formation energy is relative to hcp Zn, tetragonal In and O₂ molecules.", "The gap of an oxide of Zn, Cd, In or tetravalent Sn in r²SCAN is often half the real one."], "values": {"formation_energy_eV_per_atom": -1.662, "energy_above_hull_meV_per_atom": 94, "cohesive_energy_eV_per_atom": 4.1, "band_gap_eV": 1.31, "gap_is_direct": true, "least_direct_gap_eV": 1.31, "density_g_per_cm3": 6.3, "volume_Å3_per_atom": 12.89, "magnetic_order": "none", "dimensions_of_bonding": 3, "is_polar": true, "nearest_neighbours_Å": {"Zn–O": 1.95, "In–O": 1.98}, "neighbours": {"Zn1 and Zn2": "5 O (4 at 1.95 to 2.06 and 1 at 2.68 to 2.75 Å)", "In1": "5 O (3 at 1.98, 1 at 2.17 and 1 at 2.18 Å) [InO₅ trigonal bipyramid]", "In2": "6 O (3 at 2.22 and 3 at 2.23 Å) [InO₆ octahedron, angles 79 to 101°]", "O1": "3 In at 1.98 Å and 2 Zn at 2.68 and 2.75 Å", "O2 and O5": "1 Zn at 1.95 Å and 3 In at 2.22 to 2.23 Å", "O3 and O4": "3 Zn at 2.05 to 2.06 Å and 1 In at 2.17 to 2.18 Å"}, "shortest_distances_of_other_pairs_Å": {"Zn–In": 3.35, "Zn–Zn": 3.43, "In–In": 3.43}, "lowest_mixture_of_other_formulas": [{"formula": "In2O3", "space_group": "Ia-3", "share_of_atoms": 0.556, "formation_energy_eV_per_atom": -1.851, "structure_is_from": "the Materials Project"}, {"formula": "ZnO", "space_group": "P6_3mc", "share_of_atoms": 0.444, "formation_energy_eV_per_atom": -1.636, "structure_is_from": "the Materials Project"}], "energy_above_that_mixture_meV_per_atom": 94}, "measured": ["Measured on Zn2In2O5 (phase not stated): band gap 2.9 eV (3.6e+20 carriers per cm³)."], "structure": {"cell": {"a": 3.433, "c": 34.108}, "sites": [["Zn", "3a", 0, 0, 0], ["Zn", "3a", 0, 0, 0.1592], ["In", "3a", 0, 0, 0.4132], ["In", "3a", 0, 0, 0.5793], ["O", "3a", 0, 0, 0.0805], ["O", "3a", 0, 0, 0.2165], ["O", "3a", 0, 0, 0.3495], ["O", "3a", 0, 0, 0.4772], ["O", "3a", 0, 0, 0.9429]], "relaxed_in": "r²SCAN", "before_relaxation": {"source": "a calculated one from the Alexandria database", "space_group": "R3m", "cell": {"a": 3.478, "c": 34.73}, "sites": [["Zn", "3a", 0, 0, 0], ["Zn", "3a", 0, 0, 0.1595], ["In", "3a", 0, 0, 0.4133], ["In", "3a", 0, 0, 0.5795], ["O", "3a", 0, 0, 0.0812], ["O", "3a", 0, 0, 0.2167], ["O", "3a", 0, 0, 0.3499], ["O", "3a", 0, 0, 0.4773], ["O", "3a", 0, 0, 0.943]]}}, "notes_on_the_results": {"notes": ["Through its 5 O, each Zn shares edges with 3 In, and corners with 7 Zn (Zn–O–Zn 113 to 180°) and 3 In. Through its 5 O, In1 shares edges with 6 Zn, and corners with 6 In (In–O–In 120°). Through its 6 O, In2 shares edges with 6 In, and corners with 6 Zn.", "Another structure of this formula, one from the Materials Project in space group P6_3/mmc, lies 3 meV per atom above the crystal, which counts as a tie, and has nearly the same volume.", "No moments survive from a start with parallel spins.", "The band gap is direct, at Γ."]}, "run_times": {"relaxation_and_ground_state": ["The learned potential PET-MAD, first guess at the structure, which DFT may not use (9 atoms): 15 s on 4 vCPUs (AMD EPYC).", "r²SCAN single point, 2 runs (9 atoms): 5 s (100 k-points, spin-polarised) and 11 s (432 k-points) on 4 vCPUs.", "r²SCAN relaxation (9 atoms, 100 k-points, 4 steps): 17 s on 4 vCPUs (Intel Xeon Platinum 8259CL).", "r²SCAN single point with band energies, 2 runs (9 atoms, 100 k-points): 4 s (bands at 3 k-points) and 11 s (bands at 59 k-points) on 4 vCPUs.", "Together these used 4.2 vCPU-minutes."]}}